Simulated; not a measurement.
{"material": "Co(0001) on Sr-ended SrHfO₃(010) (orthorhombic perovskite structure)", "family": "metal films on oxides and halides", "design": {"metal": "Co(0001)", "substrate": "SrHfO3(010):Sr"}, "interface": "Co(0001) on Sr-ended SrHfO₃(010) (orthorhombic perovskite structure)", "metal_structure": "hcp", "model": "A clean film on a clean face, at 0 K. It is strained to a common cell with at least six of its atoms to a layer, and never to a smaller one or a multiple of that, even where the two lattices match, so it usually meets the face at many different sites. The work of adhesion is the work to part them, or twice the metal's surface energy if that is less. The contact angle follows from it by the Young–Dupré equation.", "method": "r²SCAN+rVV10 with PAW at 450 eV, in the DFT code. The learned potential PET-MAD searched for the face's reconstruction and the film's placing, and DFT relaxed the lowest that it found, with the ceramic's lower half held and the film's outer layers rigid. There is no dipole correction. Each material's crystal and surface energy, and an insulator's band edges, were calculated once beforehand, and aren't among this design's timed runs.", "check_against_measurements": {"summary": "The work of adhesion was compared with published wetting, mostly read at second hand (Harding 1970, Ogino 1973, Li 1992, Gladkikh 2015, and others). Nearly all is of liquid drops, whose works were divided by 0.78, the median ratio of the liquids' measured tensions to the calculated surface energies. On 46 pairs, changes were 0.73 J/m² off, against 0.84 for predicting none, but changes of substrate alone were no better than predicting none, and Fe, Co and Ni on silica came out about 1 J/m² too low. So the least change is supported only for a change of metal. A single contact angle, fitted to all pairs, does better, at 0.60. Pairs that reacted in the laboratory were left out, though some are allowed here, such as Ti on MgO. The angle was not scored, and the height and the barrier are unchecked. Three pairs that were found later, on Y₂O₃ and BaTiO₃, were missed by 0.4 to 0.6 J/m², and leave those figures nearly as they are. Only 16 of the listed crystals were compared, so the rest are unchecked, as are films of Sb, Bi and compounds.", "properties": {"work of adhesion": {"bar": "missed, with an error in a change of 0.73 J/m² where at most 0.45 was allowed, and 73% of signs right where 80% were needed", "least_change_taken_as_resolved": "0.8 J/m²"}}, "failed": {"a work of adhesion's change between two substrates": "an error in a change of 0.68 J/m², against a bar of 0.45 and 0.60 for predicting no change"}}, "known_limit": "The work to part is the strained film's, while the metal's surface energy is the unstrained one. The contact angle, the cap on the work of adhesion and any interface energy therefore mix the two, and may be biased where the strain changes the film's area by over 5%, as it does in this cell. The size of that bias wasn't calculated.", "warnings": ["This face's ending names its highest atoms, or an ionic crystal's highest cation, which needn't make up its whole outer plane.", "The pair was screened for reactions by a potential with no spin, which can miss this metal's."], "work_of_adhesion_J_per_m2": 1.28, "work_to_part_J_per_m2": 1.28, "work_to_part_before_sides_relax_J_per_m2": 2.14, "work_to_part_by_PET_MAD_J_per_m2": 1.19, "given_back_as_sides_relax_J_per_m2": {"film": 0.73, "ceramic": 0.13}, "contact_angle_degrees": 120, "metal_surface_energy_J_per_m2": 2.55, "ceramic_surface_energy_mean_of_both_faces_J_per_m2": 1.52, "first_layer_above_highest_ceramic_atom_angstrom": 2.49, "first_layer_to_nearest_ceramic_atom": {"Co–Sr": {"least_angstrom": 2.97, "mean_angstrom": 3.28, "film_atoms": 20, "film_atoms_near_the_least": 11, "near_means_within_angstrom": 0.35}, "Co–O": {"least_angstrom": 1.91, "mean_angstrom": 3.05, "film_atoms": 20, "film_atoms_near_the_least": 6, "near_means_within_angstrom": 0.35}, "Co–Hf": {"least_angstrom": 3.93, "mean_angstrom": 4.89, "film_atoms": 20, "film_atoms_near_the_least": 6, "near_means_within_angstrom": 0.35}}, "in_the_top_angstrom_of_a_cell_of_the_bare_face": "2 O and 2 Sr", "area_angstrom2": 99.8, "film_principal_strains": [-0.007, -0.0448], "angle_as_laid_between_film_shortest_in_plane_bond_and_face_shortest_repeat_degrees": 14.0, "k_mesh": [3, 2, 1], "electron_barrier_with_HSE06_edges_eV": 2.18, "ceramic_HSE06_gap_on_its_mesh_eV": 5.88, "barrier_range_over_the_middle_atoms_eV": 0.69, "barrier_definition": "The bulk's HSE06 conduction edge, lined up on the electrostatic potential at the slab's middle atoms, less the slab's r²SCAN+rVV10 Fermi level. The range is the span of those atoms' line-ups. That span is between single sites of a thin, relaxed slab, and isn't the mean's error. In 173 test designs the innermost atoms alone moved the mean by at most about 0.25 eV.", "bulk_HSE06_and_r2SCAN_edges_seconds_on_16_CPUs": 79, "crystals": ["SrHfO₃ is indexed in Pnma, with a = 5.781 Å, b = 8.139 Å, c = 5.754 Å, as DFT relaxed it. It started from the Materials Project's entry mp-3378, which PET-MAD relaxed first."], "structure_relaxed_by_PET_MAD": {"cell_angstrom": [[5.754, 5.781, 0.0], [-11.507, 5.781, 0.0], [0.0, 0.0, 25.696]], "elements": ["Sr", "Sr", "Sr", "Sr", "Sr", "Sr", "O", "O", "O", "O", "O", "O", "O", "O", "O", "O", "O", "O", "Hf", "Hf", "Hf", "Hf", "Hf", "Hf", "O", "O", "O", "O", "O", "O", "Sr", "Sr", "Sr", "Sr", "Sr", "Sr", "O", "O", "O", "O", "O", "O", "O", "O", "O", "O", "O", "O", "Hf", "Hf", "Hf", "Hf", "Hf", "Hf", "O", "O", "O", "O", "O", "O", "Co", "Co", "Co", "Co", "Co", "Co", "Co", "Co", "Co", "Co", "Co", "Co", "Co", "Co", "Co", "Co", "Co", "Co", "Co", "Co", "Co", "Co", "Co", "Co", "Co", "Co", "Co", "Co", "Co", "Co", "Co", "Co", "Co", "Co", "Co", "Co", "Co", "Co", "Co", "Co", "Co", "Co", "Co", "Co", "Co", "Co", "Co", "Co", "Co", "Co", "Co", "Co", "Co", "Co", "Co", "Co", "Co", "Co", "Co", "Co", "Co", "Co", "Co", "Co", "Co", "Co", "Co", "Co", "Co", "Co", "Co", "Co", "Co", "Co", "Co", "Co", "Co", "Co", "Co", "Co"], "positions_angstrom": [[-0.002, 5.82, 11.615], [-5.802, 5.883, 11.669], [-0.097, 0.077, 11.661], [-2.891, 2.945, 11.599], [-2.79, 8.75, 11.673], [2.902, 2.975, 11.672], [-0.342, 3.03, 11.827], [-0.033, 8.453, 11.854], [-6.007, 8.596, 11.836], [-2.514, 5.564, 11.833], [-8.387, 5.711, 11.84], [2.941, 5.932, 11.844], [1.633, 7.414, 9.829], [-4.134, 7.377, 10.045], [1.576, 1.594, 10.053], [-4.504, 4.515, 9.999], [-4.494, 10.277, 10.005], [1.303, 4.471, 9.962], [-2.879, 5.751, 9.815], [-8.659, 5.772, 9.814], [2.853, 5.787, 9.79], [-5.728, 2.868, 9.799], [-5.732, 8.653, 9.811], [-0.005, 2.894, 9.804], [-1.251, 1.258, 9.57], [-1.283, 7.06, 9.559], [-7.038, 7.056, 9.542], [-1.602, 4.166, 9.443], [-7.362, 4.153, 9.607], [4.161, 4.179, 9.618], [-2.844, 2.738, 7.725], [-2.844, 8.519, 7.725], [-8.598, 8.519, 7.725], [-0.032, 5.629, 7.725], [-5.786, 5.629, 7.725], [-5.786, 11.41, 7.725], [2.471, 5.868, 7.725], [-3.282, 5.868, 7.725], [-9.036, 5.868, 7.725], [-5.348, 2.977, 7.725], [-5.348, 8.758, 7.725], [0.405, 2.977, 7.725], [-1.515, 4.258, 6.043], [-7.269, 4.258, 6.043], [-7.269, 10.039, 6.043], [-1.362, 1.368, 6.042], [-1.362, 7.149, 6.042], [-7.115, 7.149, 6.042], [-5.697, 2.867, 5.801], [-5.697, 8.648, 5.801], [0.056, 2.867, 5.801], [-2.933, 5.758, 5.801], [-8.687, 5.758, 5.801], [2.821, 5.758, 5.801], [-4.426, 4.439, 5.5], [-4.426, 10.22, 5.5], [1.328, 4.439, 5.5], [1.549, 7.33, 5.503], [-4.205, 7.33, 5.503], [-9.958, 7.33, 5.503], [-4.584, 13.188, 14.28], [-5.134, 10.902, 14.386], [-6.199, 14.913, 13.736], [-6.896, 12.737, 14.381], [-7.47, 10.306, 14.305], [-2.275, 13.798, 14.413], [-8.482, 14.564, 14.38], [-9.021, 12.032, 13.727], [-4.036, 15.624, 14.355], [-10.299, 16.154, 14.348], [-11.03, 13.995, 13.744], [-11.325, 11.699, 14.39], [-12.108, 17.921, 14.429], [-12.716, 15.589, 14.304], [-13.19, 13.264, 14.37], [-8.092, 16.874, 13.756], [-14.351, 17.309, 13.711], [-15.001, 15.016, 14.405], [-9.833, 18.472, 14.279], [-17.295, 14.415, 13.711], [-5.131, 14.513, 16.141], [-5.662, 12.188, 16.258], [-6.856, 16.183, 15.918], [-7.416, 13.908, 16.3], [-8.002, 11.627, 16.159], [-2.796, 15.085, 16.262], [-9.128, 15.632, 16.294], [-9.75, 13.28, 15.896], [-10.282, 11.011, 16.301], [-10.825, 17.379, 16.264], [-11.391, 15.034, 16.144], [-12.007, 12.745, 16.303], [-12.559, 19.138, 16.303], [-13.162, 16.82, 16.203], [-13.711, 14.494, 16.265], [-8.518, 17.922, 16.143], [-3.352, 12.74, 16.197], [-15.432, 16.243, 16.289], [-16.043, 13.925, 16.193], [-6.222, 9.85, 16.191], [-4.696, 13.157, 18.192], [-5.271, 10.845, 18.192], [-6.422, 14.892, 18.192], [-6.997, 12.579, 18.192], [-7.573, 10.267, 18.192], [-2.394, 13.735, 18.192], [-8.724, 14.313, 18.192], [-9.299, 12.001, 18.192], [-4.12, 15.47, 18.192], [-10.45, 16.048, 18.192], [-11.025, 13.735, 18.192], [-11.6, 11.423, 18.192], [-12.176, 17.782, 18.192], [-12.751, 15.47, 18.192], [-13.326, 13.157, 18.192], [-8.148, 16.626, 18.192], [-14.477, 17.204, 18.192], [-15.053, 14.892, 18.192], [-9.874, 18.36, 18.192], [-17.354, 14.313, 18.192], [-5.08, 14.506, 20.196], [-5.655, 12.194, 20.196], [-6.806, 16.24, 20.196], [-7.381, 13.928, 20.196], [-7.956, 11.616, 20.196], [-2.778, 15.084, 20.196], [-9.107, 15.662, 20.196], [-9.682, 13.35, 20.196], [-10.258, 11.038, 20.196], [-10.833, 17.397, 20.196], [-11.409, 15.084, 20.196], [-11.984, 12.772, 20.196], [-12.559, 19.131, 20.196], [-13.135, 16.818, 20.196], [-13.71, 14.506, 20.196], [-8.532, 17.975, 20.196], [-3.353, 12.772, 20.196], [-15.436, 16.24, 20.196], [-16.012, 13.928, 20.196], [-6.23, 9.881, 20.196]]}, "structure_relaxed_by_DFT": {"cell_angstrom": [[5.754, 5.781, 0.0], [-11.507, 5.781, 0.0], [0.0, 0.0, 25.696]], "elements": ["Sr", "Sr", "Sr", "Sr", "Sr", "Sr", "O", "O", "O", "O", "O", "O", "O", "O", "O", "O", "O", "O", "Hf", "Hf", "Hf", "Hf", "Hf", "Hf", "O", "O", "O", "O", "O", "O", "Sr", "Sr", "Sr", "Sr", "Sr", "Sr", "O", "O", "O", "O", "O", "O", "O", "O", "O", "O", "O", "O", "Hf", "Hf", "Hf", "Hf", "Hf", "Hf", "O", "O", "O", "O", "O", "O", "Co", "Co", "Co", "Co", "Co", "Co", "Co", "Co", "Co", "Co", "Co", "Co", "Co", "Co", "Co", "Co", "Co", "Co", "Co", "Co", "Co", "Co", "Co", "Co", "Co", "Co", "Co", "Co", "Co", "Co", "Co", "Co", "Co", "Co", "Co", "Co", "Co", "Co", "Co", "Co", "Co", "Co", "Co", "Co", "Co", "Co", "Co", "Co", "Co", "Co", "Co", "Co", "Co", "Co", "Co", "Co", "Co", "Co", "Co", "Co", "Co", "Co", "Co", "Co", "Co", "Co", "Co", "Co", "Co", "Co", "Co", "Co", "Co", "Co", "Co", "Co", "Co", "Co", "Co", "Co"], "positions_angstrom": [[-0.005, 5.846, 11.59], [-5.772, 5.896, 11.735], [-0.112, 0.12, 11.728], [-2.87, 2.967, 11.572], [-2.74, 8.745, 11.742], [2.882, 3.043, 11.745], [-0.353, 3.04, 11.804], [-0.08, 8.463, 11.834], [-6.047, 8.626, 11.861], [-2.49, 5.577, 11.802], [-8.324, 5.691, 11.855], [2.962, 5.93, 11.83], [1.642, 7.432, 9.849], [-4.113, 7.414, 10.088], [1.613, 1.629, 10.096], [-4.519, 4.54, 10.016], [-4.524, 10.323, 10.033], [1.284, 4.502, 9.96], [-2.883, 5.769, 9.792], [-8.653, 5.781, 9.817], [2.86, 5.79, 9.765], [-5.731, 2.886, 9.772], [-5.729, 8.668, 9.816], [0.011, 2.898, 9.784], [-1.236, 1.256, 9.577], [-1.269, 7.054, 9.546], [-7.01, 7.043, 9.553], [-1.613, 4.158, 9.451], [-7.385, 4.138, 9.596], [4.141, 4.163, 9.615], [-2.844, 2.738, 7.725], [-2.844, 8.519, 7.725], [-8.598, 8.519, 7.725], [-0.032, 5.629, 7.725], [-5.786, 5.629, 7.725], [-5.786, 11.41, 7.725], [2.471, 5.868, 7.725], [-3.282, 5.868, 7.725], [-9.036, 5.868, 7.725], [-5.348, 2.977, 7.725], [-5.348, 8.758, 7.725], [0.405, 2.977, 7.725], [-1.515, 4.258, 6.043], [-7.269, 4.258, 6.043], [-7.269, 10.039, 6.043], [-1.362, 1.368, 6.042], [-1.362, 7.149, 6.042], [-7.115, 7.149, 6.042], [-5.697, 2.867, 5.801], [-5.697, 8.648, 5.801], [0.056, 2.867, 5.801], [-2.933, 5.758, 5.801], [-8.687, 5.758, 5.801], [2.821, 5.758, 5.801], [-4.426, 4.439, 5.5], [-4.426, 10.22, 5.5], [1.328, 4.439, 5.5], [1.549, 7.33, 5.503], [-4.205, 7.33, 5.503], [-9.958, 7.33, 5.503], [-4.559, 13.229, 14.517], [-5.118, 10.925, 14.652], [-6.144, 14.906, 13.729], [-6.953, 12.761, 14.675], [-7.434, 10.364, 14.595], [-2.272, 13.808, 14.691], [-8.605, 14.499, 14.552], [-8.981, 12.013, 13.72], [-4.069, 15.634, 14.636], [-10.32, 16.137, 14.641], [-11.082, 14.067, 13.72], [-11.36, 11.665, 14.561], [-12.121, 17.969, 14.698], [-12.694, 15.653, 14.596], [-13.181, 13.247, 14.658], [-8.144, 16.956, 13.742], [-14.336, 17.334, 13.748], [-15.022, 15.047, 14.67], [-9.82, 18.536, 14.517], [-17.297, 14.45, 13.756], [-5.407, 14.354, 16.463], [-5.903, 11.991, 16.617], [-7.073, 16.001, 15.766], [-7.659, 13.762, 16.668], [-8.3, 11.477, 16.499], [-3.025, 14.901, 16.631], [-9.305, 15.42, 16.66], [-9.954, 13.109, 15.861], [-10.566, 10.837, 16.668], [-11.051, 17.18, 16.626], [-11.576, 14.775, 16.492], [-12.204, 12.499, 16.671], [-12.78, 18.946, 16.705], [-13.399, 16.65, 16.543], [-13.929, 14.293, 16.627], [-8.706, 17.677, 16.469], [-3.574, 12.549, 16.504], [-15.654, 16.05, 16.685], [-16.266, 13.742, 16.497], [-6.429, 9.64, 16.526], [-4.813, 13.078, 18.646], [-5.388, 10.766, 18.646], [-6.539, 14.812, 18.646], [-7.114, 12.5, 18.646], [-7.69, 10.188, 18.646], [-2.511, 13.656, 18.646], [-8.84, 14.234, 18.646], [-9.416, 11.922, 18.646], [-4.237, 15.39, 18.646], [-10.566, 15.969, 18.646], [-11.142, 13.656, 18.646], [-11.717, 11.344, 18.646], [-12.292, 17.703, 18.646], [-12.868, 15.39, 18.646], [-13.443, 13.078, 18.646], [-8.265, 16.547, 18.646], [-14.594, 17.125, 18.646], [-15.169, 14.812, 18.646], [-9.991, 18.281, 18.646], [-17.471, 14.234, 18.646], [-5.196, 14.427, 20.65], [-5.772, 12.115, 20.65], [-6.922, 16.161, 20.65], [-7.498, 13.849, 20.65], [-8.073, 11.536, 20.65], [-2.895, 15.005, 20.65], [-9.224, 15.583, 20.65], [-9.799, 13.271, 20.65], [-10.374, 10.958, 20.65], [-10.95, 17.318, 20.65], [-11.525, 15.005, 20.65], [-12.101, 12.693, 20.65], [-12.676, 19.052, 20.65], [-13.251, 16.739, 20.65], [-13.827, 14.427, 20.65], [-8.648, 17.896, 20.65], [-3.47, 12.693, 20.65], [-15.553, 16.161, 20.65], [-16.128, 13.849, 20.65], [-6.347, 9.802, 20.65]]}, "run_times": ["search of a film's placings with PET-MAD (140 atoms): 142 s on 16 vCPUs (AMD EPYC).", "r²SCAN+rVV10 relaxation of a slab (140 atoms): 1,809 s on 60 vCPUs (Intel Xeon).", "r²SCAN+rVV10 relaxation of a slab, 5 runs (60 to 80 atoms): 69 to 3,808 s each on 16 vCPUs (AMD EPYC).", "r²SCAN+rVV10 levels of a slab (140 atoms): 142 s on 60 vCPUs (AMD EPYC)."]}